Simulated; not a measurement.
{"formula": "Zr6AgIn5", "space_group": "Cmmm", "property": "orbital make-up of the electronic states", "method": {"name": "r²SCAN, with Löwdin's projections of the states", "program": "our DFT code", "known_error": "In our tests on 61 crystals, our DFT code and VASP agreed within 0.05 eV on a centre and 1 point on a share nine times in ten, but another choice of orbitals often changes a share by 10 to 60% of itself, and typically moves a centre by 0.1 eV, or by 0.3 for an early metal's d and 0.7 for a metal's p."}, "notes": ["Our DFT code projects the states on free atoms' orbitals, made orthogonal by Löwdin's method, and our own script averages over energy, so counts and shares are approximate.", "A shell's centre is the mean energy of the middle 80% of its filled states, over all its element's atoms, and its marks are the means around their 10% and 90% points. Its count includes its share of the bonds, so a formally empty shell has one too.", "Energies are from the Fermi level, and states are counted down to −12 eV, or −17 for Zr 4d, In 5s and In 5p. A shell may have gaps between its marks, so its centre is a mean and needn't be a level. Weight in a distant band can pull a mark far out, and the centre too.", "Densities of states are of both spins, and are converged to about 5%, except beside narrow peaks and in dips. Those at the Fermi level are averaged over about 0.1 eV, so beside a steep edge they take in its tail.", "The rest of the states lies in shells that aren't named, such as most elements' outer s, or in no orbital, as between the atoms. Most metals' empty p shells aren't projected on, so their neighbours' counts and shares take in part of that weight.", "These states are calculated without spin–orbit coupling, which would split In 5p."], "structure": {"cell": {"a": 4.428, "b": 13.326, "c": 8.772}, "sites": [["Zr", "4k", 0, 0, 0.2497], ["Zr", "8n", 0, 0.3334, 0.2472], ["Ag", "2b", 0.5, 0, 0], ["In", "2c", 0.5, 0, 0.5], ["In", "4i", 0, 0.1616, 0], ["In", "4j", 0, 0.1671, 0.5]], "relaxed_in": "r²SCAN", "starting_structure": "a calculated one from the Alexandria database"}, "values": {"filled_shells": {"Zr 4d": {"electrons_per_atom": 3.1, "centre_eV": -1.53, "lower_mark_eV": -4.7, "upper_mark_eV": -0.3}, "Ag 4d": {"electrons_per_atom": 9.7, "centre_eV": -5.06, "lower_mark_eV": -5.4, "upper_mark_eV": -4.2}, "In 5s": {"electrons_per_atom": 1.1, "centre_eV": -6.12, "lower_mark_eV": -8.1, "upper_mark_eV": -2.9}, "In 5p": {"electrons_per_atom": 2.3, "centre_eV": -2.67, "lower_mark_eV": -6.2, "upper_mark_eV": -0.8}}, "states_at_the_fermi_level_per_eV_per_atom": 0.71, "mean_states_per_eV_per_atom_in_ranges_from_the_fermi_level": {"−1.5 to 0 eV": 0.8, "−0.3 to 0 eV": 0.71, "0 to 0.3 eV": 0.66, "0 to 1.5 eV": 0.55}, "shares_at_the_fermi_level_percent": {"Zr 4d": 78, "In 5p": 14, "Ag 4d": 1, "In 5s": 1, "the rest": 6}, "states_at_the_fermi_level_per_eV_per_atom_of_its_element": {"Zr 4d": 1.1, "Ag 4d": 0.096, "In 5s": 0.009, "In 5p": 0.24}}, "ground_state": {"method": "r²SCAN", "program": "our DFT code", "energy_above_hull_meV_per_atom": 13, "magnetic_order": "none"}, "notes_on_the_results": {"notes": ["Within 1.5 eV of the Fermi level the density of states, per eV and atom and averaged over about 0.1 eV, is highest (0.96) at −0.55 eV. It stays above half of that from −2.73 to +0.58 eV, which reaches beyond those 1.5 eV. Within 1.5 eV of the Fermi level it is lowest (0.38) at +0.80 eV."]}, "run_times": {"this_property": ["Our DFT code, r²SCAN single point with density of states (12 atoms, 324 k-points, 2,048-point k-mesh for the density of states): 51 s on 16 vCPUs (AMD EPYC)."]}}